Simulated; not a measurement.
{"formula": "Rh6In2Sn3B2", "space_group": "P-62m", "property": "electric field gradients and quadrupole couplings", "method": {"name": "r²SCAN", "program": "dft", "known_error": "In our tests on 74 crystals, 83 quadrupole couplings of various elements lay typically 10% from the measured ones, and within 25% four times in five, though small ones can be far off."}, "notes": ["The gradients are for atoms at rest. Vzz is the tensor's principal value of largest size. A coupling is the size of eQVzz/h, for the isotope's tabulated quadrupole moment Q (Stone, IAEA, INDC(NDS)-0833, 2021). A site's number counts its element's sites in the structure's order.", "Spin–orbit coupling is left out, which can move the gradients at and beside In and Sn. In our tests it moved some heavy elements' by next to nothing, and Bi's in Bi₂Se₃ by over half."], "caution": "Some of these results are doubtful; see the notes after them.", "structure": {"cell": {"a": 6.601, "c": 5.593}, "sites": [["Rh", "6i", 0.2507, 0, 0.2483], ["In", "2c", "1/3", "2/3", 0], ["Sn", "3g", 0.5959, 0, 0.5], ["B", "1a", 0, 0, 0], ["B", "1b", 0, 0, 0.5]], "relaxed_in": "r²SCAN", "starting_structure": "a calculated one, made by putting other elements into a structure from the Materials Project or the Crystallography Open Database and relaxing it with the learned potential PET-OMat"}, "values": {"sites": {"Rh": {"Vzz_1e21_V_per_m2": -6.93, "asymmetry": 0.61}, "In": {"Vzz_1e21_V_per_m2": 9.73, "asymmetry": 0.0, "Vzz_axis": "along c", "isotope": "115In", "quadrupole_coupling_size_MHz": 182, "highest_NQR_line_MHz": 30.3}, "Sn": {"Vzz_1e21_V_per_m2": -15.8, "asymmetry": 0.83}, "B1": {"Vzz_1e21_V_per_m2": -0.07, "asymmetry": 0.0, "isotope": "11B", "quadrupole_coupling_size_MHz": 0.071, "highest_NQR_line_MHz": 0.035}, "B2": {"Vzz_1e21_V_per_m2": -0.27, "asymmetry": 0.0, "isotope": "11B", "quadrupole_coupling_size_MHz": 0.263, "highest_NQR_line_MHz": 0.132}}}, "ground_state": {"method": "r²SCAN", "program": "dft", "energy_above_hull_meV_per_atom": 13, "magnetic_order": "none"}, "notes_on_the_results": {"notes": ["By Löwdin's projections, In's p orbital along the axis of Vzz holds 0.58 electrons, and the two across it 0.68 each on average. These counts move charge from anions to cations, so they compare only between sites with like neighbours, and to about 0.03 electron. In our tests an imbalance of under 0.2 electron followed the gradient poorly.", "At Rh, Sn, B1 and B2, a coarser mesh of k-points may change the gradient by up to a quarter, or by 0.04 × 10²¹ V/m² where it is small.", "Where the asymmetry is near 1, Vzz's sign and axis say little."]}, "run_times": {"this_property": ["r²SCAN single point with electric field gradients (13 atoms, 1,200 k-points): 19 s on 16 vCPUs (AMD EPYC).", "r²SCAN single point with electric field gradients (13 atoms, 576 k-points): 29 s on 4 vCPUs (AMD EPYC).", "r²SCAN single point (13 atoms, 576 k-points): 43 s on 4 vCPUs (AMD EPYC).", "Together these used 9.9 vCPU-minutes."]}}